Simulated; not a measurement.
{"material": "amorphous Ge₂₀Sb₉Te₄₁.₉S₂₉.₁", "family": "chalcogenide glasses", "design": {"Ge": 20, "As": 0, "Sb": 9, "Si": 0, "Ga": 0, "chalcogens": {"Te": 59, "S": 41}}, "nominal_atomic_percent": {"Ge": 20, "Sb": 9, "Te": 41.89, "S": 29.11}, "method": "A learned potential (a NEP fitted to r²SCAN-D3) cooled 16 melts of about 400 atoms from 1400 K at 0.5 K/ps in LAMMPS. The melts were cooled under 0.1 GPa, which was then released. The densities and neighbours are the potential's, at 300 K, over the 16 that stayed amorphous. The mean coordination counts an atom's neighbours, which lie within 1.18 times the sum of the covalent radii. The neighbours are counted in the same way. The rest are means over small cells, which the potential quenched faster. r²SCAN-D3 in the DFT code relaxed the atoms without spin, in a cell whose volume the potential had set, and HSE06 was run on the result. A gap lies between a cell's highest filled and lowest empty levels at Γ. The gap without tail states leaves about four orbitals per hundred atoms out of each band. The formation energy is from the elements' crystals, with no correction. The quench is many orders of magnitude faster than any real melt's, and the glass has no hydrogen or pores, so a deposited film may be denser or lighter. This composition may crystallise or unmix when it is really melted. In tests r²SCAN-D3 lowered the potential's resting cells by 20 to 75 meV/atom, so the potential's structures are approximate.", "check_against_measurements": {"summary": "This method's density was compared with 44 bulk chalcogenide glasses. It was 5% low on average and 12% low at worst, and a change between any two was off by 4.4% (root mean square). Between like glasses of one series it did no better than keeping the volume of an atom constant. The error follows the composition, for a reason that is unchecked. Ge–As–Se glasses with at most 25% Ge and at least 60% Se were 6 to 10% too light and GeS₂ 12%, while selenides with 33 to 40% Ge were within 2%, glasses with Ga within about 3%, and tellurides 0 to 5% too light. The number density is the same quantity over the known mean mass, so it has the same errors. No deposited film was compared, and nor was any gap, formation energy or coordination number.", "properties": {"density": {"bar": "met", "least_change_taken_as_resolved": "13%"}, "number density": {"bar": "met", "least_change_taken_as_resolved": "13%"}}}, "density_g_per_cm3": {"mean": 4.53, "standard_error": 0.01}, "atoms_per_nm3": {"mean": 30.908, "standard_error": 0.07}, "mean_coordination": {"mean": 2.607, "standard_error": 0.007}, "formation_energy_ev_per_atom": {"mean": -0.09, "standard_error": 0.004}, "r2scan_gap_ev": {"mean": 0.613, "standard_error": 0.112}, "r2scan_gap_without_tail_states_ev": {"mean": 1.259, "standard_error": 0.041}, "hse06_gap_ev": {"mean": 0.906, "standard_error": 0.147}, "hse06_gap_without_tail_states_ev": {"mean": 1.666, "standard_error": 0.048}, "each_glass_density_g_per_cm3": [4.555, 4.495, 4.536, 4.526, 4.554, 4.431, 4.505, 4.608, 4.511, 4.571, 4.581, 4.53, 4.543, 4.49, 4.515, 4.533], "neighbours": {"Ge": {"Ge": {"number": 0.095, "distance_angstrom": 2.55}, "Sb": {"number": 0.008, "distance_angstrom": 2.767}, "S": {"number": 2.331, "distance_angstrom": 2.253}, "Te": {"number": 1.523, "distance_angstrom": 2.652}}, "Sb": {"Ge": {"number": 0.017, "distance_angstrom": 2.767}, "Sb": {"number": 0.003, "distance_angstrom": 3.015}, "S": {"number": 1.28, "distance_angstrom": 2.498}, "Te": {"number": 1.943, "distance_angstrom": 2.934}}, "S": {"Ge": {"number": 1.602, "distance_angstrom": 2.253}, "Sb": {"number": 0.396, "distance_angstrom": 2.498}, "Te": {"number": 0.014, "distance_angstrom": 2.551}}, "Te": {"Ge": {"number": 0.727, "distance_angstrom": 2.652}, "Sb": {"number": 0.417, "distance_angstrom": 2.934}, "S": {"number": 0.01, "distance_angstrom": 2.551}, "Te": {"number": 1.085, "distance_angstrom": 2.869}}}, "small_cells": {"asked": 6, "relaxed": 6, "with_hse06": 6, "whose_relaxation_ended_early": 0, "with_crystalline_order": 0}, "run_times": ["a learned potential's quench at 0.5 K/ps in LAMMPS, 4 melts to a run, 4 runs (399 to 401 atoms): 7,702 to 8,303 s each on 4 vCPUs (AMD EPYC).", "a learned potential's quench of 6 small cells in LAMMPS (82 atoms): 253 s on 4 vCPUs (AMD EPYC).", "r²SCAN-D3 relaxation, 6 runs (78 to 82 atoms): 109 to 722 s each on 16 vCPUs (AMD EPYC, Intel Xeon).", "r²SCAN-D3 single point, 6 runs (78 to 82 atoms): 8 to 36 s each on 16 vCPUs (AMD EPYC, Intel Xeon).", "HSE06 single point, 6 runs (78 to 82 atoms): 48 to 117 s each on 16 vCPUs (Intel Xeon)."]}